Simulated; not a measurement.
{"formula": "Ag3VS4", "space_group": "Pmn2_1", "property": "electric field gradients and quadrupole couplings", "method": {"name": "r²SCAN", "program": "dft", "known_error": "In our tests on 74 crystals, 83 quadrupole couplings of various elements lay typically 10% from the measured ones, and within 25% four times in five, though small ones can be far off."}, "notes": ["The gradients are for atoms at rest. Vzz is the tensor's principal value of largest size. A coupling is the size of eQVzz/h, for the isotope's tabulated quadrupole moment Q (Stone, IAEA, INDC(NDS)-0833, 2021). A site's number counts its element's sites in the structure's order.", "The remaining notes are on the crystal's structure and ground state.", "r²SCAN puts Cu's and Ag's filled d levels too high, so such a compound's gap is typically 0.6 to 1.1 eV too narrow, and can close."], "caution": "Some of these results are doubtful; see the notes after them.", "values": {"sites": {"Ag1": {"Vzz_1e21_V_per_m2": 3.51, "asymmetry": 0.11}, "Ag2": {"Vzz_1e21_V_per_m2": 3.76, "asymmetry": 0.64}, "V": {"Vzz_1e21_V_per_m2": -0.28, "asymmetry": 0.87, "Vzz_axis": "at 35° to its shortest bond (to S)", "isotope": "51V", "quadrupole_coupling_size_MHz": 0.352, "highest_NQR_line_MHz": 0.069}, "S1": {"Vzz_1e21_V_per_m2": -0.72, "asymmetry": 0.97, "isotope": "33S", "quadrupole_coupling_size_MHz": 1.21, "highest_NQR_line_MHz": 0.694}, "S2": {"Vzz_1e21_V_per_m2": 0.33, "asymmetry": 0.71, "isotope": "33S", "quadrupole_coupling_size_MHz": 0.551, "highest_NQR_line_MHz": 0.298}, "S3": {"Vzz_1e21_V_per_m2": -0.94, "asymmetry": 0.43, "isotope": "33S", "quadrupole_coupling_size_MHz": 1.58, "highest_NQR_line_MHz": 0.811}}}, "structure": {"cell": {"a": 7.736, "b": 6.824, "c": 6.692}, "sites": [["Ag", "2a", 0, 0.1507, 0], ["Ag", "4b", 0.2487, 0.3221, 0.4933], ["V", "2a", 0, 0.8218, 0.5137], ["S", "2a", 0, 0.1193, 0.626], ["S", "2a", 0, 0.8242, 0.1921], ["S", "4b", 0.2309, 0.6716, 0.6204]], "relaxed_in": "r²SCAN", "starting_structure": "a calculated one from the Alexandria database"}, "ground_state": {"method": "r²SCAN", "program": "dft", "energy_above_hull_meV_per_atom": 0, "magnetic_order": "none"}, "notes_on_the_results": {"notes": ["By Löwdin's projections, V's d orbitals hold 3.70 electrons, and dxy + dx²−y² − (dxz + dyz)/2 − dz² is −0.02, with z along the axis of Vzz. These counts move charge from anions to cations, so they compare only between sites with like neighbours, and to about 0.03 electron. A positive imbalance makes Vzz more positive, but uneven p orbitals, which aren't counted, often outweigh it.", "Where the asymmetry is near 1, Vzz's sign and axis say little."]}, "run_times": {"this_property": ["r²SCAN single point with electric field gradients (16 atoms, 120 k-points): 29 s on 4 vCPUs (AMD EPYC).", "r²SCAN single point (16 atoms, 120 k-points): 59 s on 4 vCPUs (AMD EPYC).", "Together these used 5.9 vCPU-minutes."]}}